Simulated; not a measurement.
{"material": "amorphous SiO₂/largely crystalline HfO₂ with an oxide layer of 75% Ge and 25% Th", "family": "dipole layers between amorphous silica and largely crystalline hafnia", "design": {"dopant": "Ge", "codopant": "Th", "share": 25}, "added_cations_1e14_per_cm2": {"Ge": 5.44, "Th": 1.81}, "method": "Learned potentials made this structure. NEP89 quenched the two films, and PET-MAD relaxed them, and then, with every mass set to 25 u, melted the middle of the stack at 5000 K, held it at 3200 K for 4.5 ps, cooled it to 1400 K in 9 ps and then to 100 K, and relaxed it. r²SCAN at 500 eV (PAW, Γ point, dipole correction) then relaxed it for up to 12 steps, towards 0.12 eV/Å. Atoms tagged 0 stayed where the potentials put them, and those tagged 2 moved as one body. The undoped stacks' and crystalline oxides' values were calculated beforehand in the DFT code, with the same PAW files. A threshold shift is the vacuum step of a blank, which is the same stack with a layer of HfO₂, less this stack's.", "check_against_measurements": "This method missed its check: for six elements, differences between mean shifts were 0.32 V off, where 0.25 was allowed and predicting no change gives 0.44. That supports a large change's direction, and not its size. The other quantities are unchecked. No measured shift was compared for Ge. No measured shift was compared for Th.", "limits": "There is no silicon channel, gate metal or fixed charge, and the layer was put at the interface by hand. The potentials have no explicit long-range electrostatics. PET-MAD's energies favour large dipoles more than r²SCAN's do, so it probably exaggerates differences between layers. The slab's free faces can set its gap. The melt's height is fixed by an assumed volume for each oxide, which the added thickness mostly repeats.", "note": "This is one small glass. Its step scatters from glass to glass by 0.6 to 1.2 V, depending on the layer, so only the mean of many is a prediction. A state's shares are as the DFT code divides it among the atoms, and another division would give other shares.", "zero_of_the_shifts": "The blank only adds HfO₂ to HfO₂, which should shift nothing, yet its vacuum step lies 0.26 ± 0.05 V from that of the stack with no layer, for an unknown cause. So the zero of these shifts is unsure by about that much, and those from the blank were mostly more negative than the measured ones. This layer's mean shift is negative from the blank and positive from the stack with no layer, so the calculation doesn't show which way it moves a threshold.", "threshold_shift_of_all_cells_V": {"mean": -0.106, "standard_error": 0.07, "cells": 124, "mean_from_the_stack_with_no_layer": 0.166}, "r2SCAN": {"vacuum_step_hafnia_less_silica_eV": -2.306, "slab_gap_eV": 4.075, "highest_filled_state_shares": {"Si": 0.0, "O": 0.95, "Hf": 0.01, "Ge": 0.02, "Th": 0.01}, "lowest_empty_state_shares": {"Si": 0.0, "O": 0.39, "Hf": 0.61, "Ge": 0.0, "Th": 0.0}, "threshold_shift_V": 0.522, "largest_force_left_eV_per_angstrom": 0.163, "dopants": {"Ge": {"effective_coordination_number": 4.09, "oxygen_bond_angstrom": 1.755, "share_of_its_oxygens_on_Si": 0.36, "share_of_its_oxygens_on_Hf": 0.41}, "Th": {"effective_coordination_number": 5.21, "oxygen_bond_angstrom": 2.308, "share_of_its_oxygens_on_Si": 0.25, "share_of_its_oxygens_on_Hf": 0.58}}, "Si_O_Si_bridges": 42, "oxygens_on_one_Si": 12, "O_O_bonds": 0}, "structure_from_the_learned_potentials": {"cell_angstrom": [10.5, 10.5, 29.0], "elements": "Si Si Si O O Si O Si O O O O O Si O Si O Si O O O Si O O Si O O O O O Si Si Si O Si Si O Si O O O O Si O Si O O O O O Si Si O O O Si Si O O O Si O O Si O O O O O O O O O O Hf O Hf Hf Hf O O Hf O O O O O O Hf Hf O Hf Hf O O Hf Hf O O Hf Hf Hf O O O Hf O Hf O Hf Hf O O O O O Hf O O Hf O O O O O O O O O O Hf O O O O O Hf O O Hf O O O Hf Ge Ge O Ge O O O O O O Ge O Ge O O Th Th O Ge O O O O O", "tags": "011111111000010101011101111100100011001111100111110000000001000010010111211122221121122112212122121221212111221211121122111121211211222121222221111111111111111111111111", "positions_angstrom": [[6.223, 4.49, 6.369], [6.15, 4.584, 9.392], [8.659, 3.994, 10.859], [4.954, 5.671, 13.407], [0.027, 6.962, 13.017], [2.184, 5.372, 9.907], [0.952, 5.066, 8.928], [10.415, 8.151, 14.068], [1.583, 5.415, 11.42], [4.187, 0.811, 5.718], [7.568, 8.087, 5.82], [6.368, 3.982, 7.897], [7.666, 4.291, 5.621], [6.316, 6.499, 12.978], [9.73, 7.758, 7.301], [7.472, 1.376, 11.985], [4.166, 2.169, 7.913], [8.545, 0.031, 14.422], [9.373, 4.705, 7.556], [7.927, 2.937, 11.807], [4.386, 2.572, 14.344], [3.478, 6.132, 13.913], [4.89, 8.663, 6.174], [10.344, 7.262, 15.43], [0.172, 6.202, 11.632], [5.366, 6.029, 9.442], [9.521, 5.108, 11.615], [6.233, 9.069, 10.221], [3.679, 10.112, 8.012], [10.27, 10.38, 7.029], [7.161, 10.144, 9.337], [9.988, 9.17, 8.043], [6.169, 7.696, 6.629], [6.127, 0.39, 8.194], [6.113, 7.454, 9.857], [3.988, 2.905, 10.547], [9.416, 6.224, 5.272], [9.2, 7.764, 5.766], [9.671, 3.24, 9.826], [3.178, 4.11, 9.747], [2.571, 4.805, 13.868], [0.154, 7.389, 10.499], [1.496, 8.16, 9.938], [8.571, 9.499, 8.72], [10.389, 3.931, 8.568], [6.463, 6.959, 11.424], [7.536, 0.742, 10.473], [7.619, 4.86, 9.982], [2.57, 6.949, 9.564], [9.085, 9.024, 14.076], [9.216, 4.729, 5.925], [3.746, 9.859, 6.392], [6.428, 7.874, 8.253], [5.076, 3.48, 5.764], [2.205, 9.547, 5.851], [0.645, 10.102, 5.696], [0.906, 2.618, 6.026], [0.977, 9.071, 8.663], [0.717, 1.18, 5.224], [5.49, 3.499, 10.404], [3.995, 2.358, 6.292], [5.842, 6.102, 6.331], [2.51, 2.918, 5.9], [4.596, 0.791, 8.675], [4.166, 1.298, 10.155], [0.59, 2.769, 7.646], [10.373, 3.712, 5.349], [2.121, 9.128, 11.106], [10.183, 8.895, 5.0], [3.774, 10.046, 13.398], [6.068, 1.152, 12.749], [6.8, 3.203, 15.267], [9.834, 4.695, 22.177], [8.1, 0.85, 20.315], [8.089, 4.808, 18.437], [6.407, 3.605, 18.257], [1.084, 0.56, 22.47], [6.333, 8.469, 23.567], [2.829, 3.222, 23.569], [6.333, 9.942, 22.178], [6.338, 6.246, 18.322], [9.865, 2.371, 19.772], [6.333, 1.97, 21.985], [1.191, 0.764, 20.393], [9.455, 6.41, 18.178], [4.581, 1.926, 23.942], [1.083, 1.93, 23.942], [4.667, 0.851, 20.177], [6.417, 2.166, 19.815], [9.833, 3.224, 23.57], [2.834, 9.945, 22.184], [9.945, 7.394, 19.953], [6.33, 3.221, 23.569], [4.908, 1.402, 16.417], [1.083, 7.178, 23.943], [9.836, 8.473, 23.571], [4.656, 10.43, 18.018], [2.834, 1.973, 21.984], [5.996, 8.881, 18.574], [4.583, 0.559, 22.469], [4.581, 5.807, 22.463], [8.249, 10.12, 18.607], [6.336, 7.219, 21.98], [4.599, 6.375, 20.28], [8.079, 1.926, 23.941], [5.171, 0.477, 14.412], [9.468, 3.468, 17.943], [1.334, 10.011, 18.876], [8.084, 7.176, 23.936], [1.082, 5.812, 22.467], [6.505, 7.468, 19.915], [1.079, 4.373, 23.996], [8.117, 3.42, 20.072], [1.606, 2.246, 14.358], [1.168, 3.237, 19.695], [4.582, 4.367, 23.991], [4.809, 4.901, 18.571], [3.141, 6.016, 18.223], [9.839, 1.975, 21.986], [2.834, 8.471, 23.569], [1.039, 6.095, 20.325], [4.352, 4.334, 16.684], [1.12, 8.594, 20.296], [8.304, 8.632, 16.92], [8.081, 4.368, 23.992], [1.292, 7.482, 17.463], [9.836, 9.945, 22.183], [8.201, 8.645, 20.012], [7.63, 5.639, 16.288], [6.332, 4.692, 22.177], [2.665, 7.26, 19.833], [3.213, 2.79, 11.942], [4.584, 7.174, 23.936], [2.832, 7.222, 21.983], [9.844, 7.224, 21.983], [6.598, 0.826, 18.287], [8.082, 5.807, 22.465], [2.726, 0.985, 18.229], [2.83, 4.695, 22.181], [8.083, 0.557, 22.47], [4.585, 9.616, 23.994], [8.082, 9.617, 23.995], [1.085, 9.621, 23.999], [2.797, 2.178, 19.908], [5.188, 3.056, 15.904], [9.936, 7.691, 17.048], [8.594, 0.76, 12.974], [2.862, 3.112, 13.598], [9.439, 0.816, 15.506], [9.393, 3.918, 14.756], [1.199, 9.129, 13.898], [3.085, 7.316, 12.897], [10.122, 8.931, 18.381], [7.0, 10.273, 14.962], [2.566, 8.977, 12.809], [9.972, 0.84, 18.427], [2.159, 6.101, 16.711], [4.754, 9.456, 16.227], [3.329, 6.685, 15.469], [0.154, 2.71, 16.003], [6.339, 7.892, 16.165], [1.333, 4.631, 16.473], [7.832, 4.607, 14.885], [6.314, 7.74, 14.007], [7.496, 5.463, 13.392], [4.416, 3.425, 19.848], [3.201, 9.026, 18.869], [8.094, 6.08, 20.284]]}, "structure_after_r2SCAN": {"cell_angstrom": [10.5, 10.5, 29.0], "elements": "Si Si Si O O Si O Si O O O O O Si O Si O Si O O O Si O O Si O O O O O Si Si Si O Si Si O Si O O O O Si O Si O O O O O Si Si O O O Si Si O O O Si O O Si O O O O O O O O O O Hf O Hf Hf Hf O O Hf O O O O O O Hf Hf O Hf Hf O O Hf Hf O O Hf Hf Hf O O O Hf O Hf O Hf Hf O O O O O Hf O O Hf O O O O O O O O O O Hf O O O O O Hf O O Hf O O O Hf Ge Ge O Ge O O O O O O Ge O Ge O O Th Th O Ge O O O O O", "tags": "011111111000010101011101111100100011001111100111110000000001000010010111211122221121122112212122121221212111221211121122111121211211222121222221111111111111111111111111", "positions_angstrom": [[6.223, 4.49, 6.369], [6.204, 4.608, 9.397], [8.755, 4.075, 10.855], [5.244, 5.872, 13.253], [0.138, 6.959, 13.121], [2.225, 5.375, 9.875], [0.95, 5.062, 8.954], [10.748, 8.356, 13.894], [1.702, 5.462, 11.42], [4.187, 0.811, 5.718], [7.568, 8.087, 5.82], [6.368, 3.982, 7.897], [7.666, 4.291, 5.621], [6.612, 6.702, 12.906], [9.73, 7.758, 7.301], [7.71, 1.433, 11.906], [4.166, 2.169, 7.913], [8.938, 0.217, 14.309], [9.373, 4.705, 7.556], [8.068, 3.025, 11.848], [4.876, 2.829, 14.186], [3.793, 6.331, 13.818], [4.89, 8.663, 6.174], [11.216, 7.818, 15.355], [0.321, 6.282, 11.679], [5.442, 6.058, 9.536], [9.632, 5.236, 11.522], [6.256, 9.137, 10.201], [3.679, 10.112, 8.012], [10.27, 10.38, 7.029], [7.188, 10.198, 9.322], [9.988, 9.17, 8.043], [6.169, 7.696, 6.629], [6.127, 0.39, 8.194], [6.209, 7.507, 9.849], [4.05, 2.924, 10.513], [9.416, 6.224, 5.272], [9.2, 7.764, 5.766], [9.716, 3.241, 9.843], [3.218, 4.11, 9.716], [2.913, 4.979, 13.803], [0.366, 7.553, 10.653], [1.662, 8.211, 9.88], [8.571, 9.499, 8.72], [10.389, 3.931, 8.568], [6.784, 7.072, 11.343], [7.655, 0.83, 10.393], [7.685, 4.867, 9.959], [2.619, 6.926, 9.459], [9.343, 9.111, 14.122], [9.216, 4.729, 5.925], [3.746, 9.859, 6.392], [6.428, 7.874, 8.253], [5.076, 3.48, 5.764], [2.205, 9.547, 5.851], [0.645, 10.102, 5.696], [0.906, 2.618, 6.026], [0.977, 9.071, 8.663], [0.717, 1.18, 5.224], [5.554, 3.505, 10.392], [3.995, 2.358, 6.292], [5.842, 6.102, 6.331], [2.51, 2.918, 5.9], [4.596, 0.791, 8.675], [4.198, 1.31, 10.156], [0.59, 2.769, 7.646], [10.373, 3.712, 5.349], [2.547, 9.204, 10.842], [10.183, 8.895, 5.0], [4.008, 10.184, 13.378], [6.349, 1.147, 12.709], [7.356, 3.515, 15.148], [10.616, 5.221, 22.025], [8.899, 1.348, 20.137], [8.824, 5.297, 18.34], [7.177, 4.088, 18.166], [1.867, 1.086, 22.318], [7.116, 8.994, 23.415], [3.612, 3.748, 23.418], [7.116, 10.468, 22.026], [7.079, 6.729, 18.174], [10.615, 2.858, 19.631], [7.115, 2.496, 21.833], [1.93, 1.275, 20.25], [10.128, 6.905, 18.05], [5.364, 2.451, 23.79], [1.866, 2.456, 23.79], [5.44, 1.334, 20.049], [7.183, 2.648, 19.668], [10.616, 3.75, 23.418], [3.617, 10.471, 22.032], [10.728, 7.894, 19.795], [7.113, 3.746, 23.417], [5.491, 1.707, 16.268], [1.866, 7.704, 23.791], [10.619, 8.998, 23.419], [5.389, 10.853, 17.898], [3.616, 2.498, 21.832], [6.798, 9.384, 18.435], [5.366, 1.084, 22.317], [5.363, 6.332, 22.311], [8.983, 10.598, 18.412], [7.119, 7.744, 21.828], [5.368, 6.873, 20.122], [8.862, 2.451, 23.789], [5.479, 0.586, 14.375], [10.156, 3.927, 17.844], [2.106, 10.513, 18.754], [8.867, 7.701, 23.784], [1.865, 6.337, 22.315], [7.279, 7.954, 19.76], [1.862, 4.898, 23.844], [8.881, 3.924, 19.989], [2.178, 2.371, 14.516], [1.915, 3.737, 19.582], [5.364, 4.892, 23.839], [5.572, 5.342, 18.407], [3.853, 6.359, 18.111], [10.622, 2.5, 21.834], [3.616, 8.996, 23.417], [1.795, 6.581, 20.199], [5.017, 4.615, 16.6], [1.885, 9.086, 20.15], [9.032, 9.054, 16.834], [8.864, 4.894, 23.84], [1.972, 7.76, 17.503], [10.618, 10.471, 22.031], [8.99, 9.142, 19.837], [8.318, 6.015, 16.145], [7.115, 5.218, 22.025], [3.415, 7.711, 19.65], [3.327, 2.826, 11.942], [5.367, 7.699, 23.784], [3.614, 7.748, 21.831], [10.626, 7.75, 21.832], [7.345, 1.329, 18.122], [8.864, 6.333, 22.313], [3.49, 1.459, 18.124], [3.613, 5.22, 22.029], [8.866, 1.082, 22.318], [5.368, 10.141, 23.842], [8.864, 10.143, 23.843], [1.868, 10.146, 23.848], [3.547, 2.696, 19.758], [5.728, 3.347, 15.686], [10.682, 8.175, 16.943], [8.913, 0.786, 12.793], [3.266, 3.298, 13.588], [9.856, 1.05, 15.329], [9.927, 4.189, 14.622], [1.294, 9.427, 13.3], [3.247, 7.477, 12.83], [10.911, 9.46, 18.203], [7.414, 10.499, 14.906], [2.871, 9.166, 12.574], [10.749, 1.375, 18.192], [2.731, 6.337, 16.691], [5.329, 9.737, 16.166], [3.774, 6.895, 15.362], [0.611, 2.959, 15.943], [7.084, 8.292, 15.984], [1.905, 4.87, 16.478], [8.384, 4.912, 14.784], [6.554, 7.977, 13.897], [7.824, 5.732, 13.359], [5.179, 3.914, 19.729], [3.949, 9.48, 18.733], [8.85, 6.586, 20.159]]}, "run_times": ["melt and quench of 2 cells with the learned potential PET-MAD, 64 runs (168 atoms): 2,076 to 5,942 s each on 4 vCPUs (AMD EPYC, Intel Xeon).", "r²SCAN relaxation, 127 runs (168 atoms): 163 to 1,431 s each on 16 vCPUs (AMD EPYC, Intel Xeon).", "HSE06 single point, 4 runs (168 atoms): 518 to 877 s each on 16 vCPUs (AMD EPYC, Intel Xeon)."]}